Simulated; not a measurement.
{"step": "Mo(cyclo[C(CHCH3)CHCHCHCHCH])(PhEt)* → Mo(PhEt)* + cyclo[C(CHCH3)CHCHCHCHCH]*", "abbreviations": {"PhEt": "ethylbenzene, C8H10"}, "face": "Mo(110)", "about": "Part of a network of reactions for the thermal atomic layer deposition of Mo on itself. The slab was cut from the crystal at rev-vdW-DF2's lattice (a = 3.149 Å), and is 6.7 Å thick, with its lowest 50% of atoms held. In rev-vdW-DF2's tests of this slab with Cl, CO and an adatom, a finer k-mesh than the energies' moved an energy of adsorption by up to 0.03 eV (1.5%), a wider cell (where the site was the same) by 0.02 eV (0.8%), and more held layers by 0.02 eV (0.9%), where the percentages are of those energies' mean size. ", "method": "Plane-wave PAW DFT in our DFT code. rev-vdW-DF2 made the structures and vibrations, from starts that learned potentials proposed, and r²SCAN+rVV10, optB88-vdW and RPBE are single points on those structures. optB88-vdW is close kin to rev-vdW-DF2, so their agreement shows little, and RPBE has no dispersion, so it binds large fragments too weakly. A star marks what is adsorbed. Each fragment is alone in its cell on a clean face, where a film that grows is crowded and rough. Energies are electronic, with no zero-point energy unless they say so. The slab is Mo100, with its lowest 50 atoms held, in a cell of 1.75 nm² by 27.5 Å, with a dipole correction. Its k-mesh is 2×2 shifted for structures and 3×3 for energies, which are extrapolated from a Gaussian smearing of 0.2 eV. Each energy had a search for lower electronic states. rev-vdW-DF2's also tested for a magnet, and the other methods have spin only where it found one. Wavenumbers are with the slab held still, so by the reduced mass the stretch of a bond to one of its atoms is too low, by up to about half where that atom is much the lighter. Reactants and products are each at their lowest found, and apart, from runs that aren't among those timed here. Atoms count as bonded within 1.22 times the sum of their covalent radii plus 0.1 Å, and hollows of different stacking aren't told apart.", "search": "The learned potential PET-MAD began 32 scans, and refined the lowest, which it also tried at 24 other places. Another learned potential climbed from 32 copies of the lowest tops. A second search began from a low pose of Mo(cyclo[C(CHCH3)CHCHCHCHCH])(PhEt)* that DFT had relaxed. DFT tried 4 of the lowest paths, and a lower one may exist. Moves between sites and conformers are taken to be faster than the step. One calculator jumped between all these structures, which is the likely cause of any warning on its trajectory's energy.", "known_errors": ["Against 15 barriers of small molecules on Ru, Rh, Ir and NiAl, derived from measurements (three are those of functionals that match molecular beams, one of them RPBE), the mean absolute error was 0.41 eV (46% of the mean size) in rev-vdW-DF2, 0.50 (55%) in r²SCAN+rVV10, 0.35 (39%) in optB88-vdW and 0.16 (18%) in RPBE. On average rev-vdW-DF2 put the 7 from the gas 0.56 eV (77%) too low, the 5 splittings on the surface 0.29 eV (31%) too low and the 3 recombinations 0.28 eV (22%) too high. In rev-vdW-DF2, 29 differences between them of over 0.2 eV (0.87 on average) were 58% off, and 86% had the right sign. So rev-vdW-DF2 missed our pass mark (0.2 eV and 25%, with differences under 50% off and 85% right in sign). RPBE met it. Trends between faces are barely tested. No measured case had a halogen, a precursor or a large ligand, or was on Mo or a silicide.", "In all 26 whole reactions that were checked against tabulated enthalpies (of metal halides, carbonyls and RuO₄), all four methods put the way from the gaseous precursor to the film too far uphill, by a mean 1.6 to 1.9 eV a molecule (47% to 57% of the mean size). Their spread doesn't show this error, and how it's shared among the steps is unknown.", "A random 162 steps were searched again on PET-MAD alone, about three times as hard and from another seed. In rev-vdW-DF2 its top was over 0.1 eV lower (about 14% of a typical barrier) in 24, and that much higher in 11. Only 10 of the lower ones were converged saddles that lead to the products, and those were at most 0.5 eV lower.", "As a test of the program alone, VASP made r²SCAN+rVV10 single points on the same structures for 1099 steps of smaller fragments without spin. Its barriers differed from our DFT code's by a mean 0.004 eV (0.6% of their mean size), and by at most 0.03."], "outcome": "The top is a saddle that was converged on DFT's forces, with a negative curvature along its mode. DFT relaxations from its two sides gave the structures before and after it. Those could stop at 0.05 eV/Å, so either may be a shelf and no true minimum.", "top_above_the_reactants_eV": {"rev-vdW-DF2": 0.75, "r²SCAN+rVV10": 0.85, "optB88-vdW": 0.53, "RPBE": 0.08, "range": "0.77 eV, 139% of their mean size (0.32 eV without RPBE)"}, "reaction_energy_eV": {"rev-vdW-DF2": -0.51, "r²SCAN+rVV10": -0.55, "optB88-vdW": -0.59, "RPBE": -0.69, "range": "0.18 eV, 31% of their mean size (0.08 eV without RPBE)", "signs": "agree"}, "rates": {"about": "By transition-state theory, at kT/h over the highest in free energy of the top and the two sides, with no tunnelling, diffusion or count of equivalent paths. Where two fragments meet, a constant is per site, and is to be multiplied by both coverages. The adsorbate's atoms vibrate harmonically on a rigid slab, with imaginary modes and those under 50 cm⁻¹ raised to that, which understates the entropy of what is loosely bound.", "°C": [200, 300, 400], "forward": {"rev-vdW-DF2_zero_point_change_to_the_top_eV": 0.09, "rev-vdW-DF2_prefactor_over_the_top_at_300_°C_per_s": "3.4e+13", "log10_rate_constant_per_s": {"rev-vdW-DF2": [4.5, 6.1, 7.2], "r²SCAN+rVV10": [3.4, 5.2, 6.5], "optB88-vdW": [6.9, 8.1, 8.9], "RPBE": [11.6, 12.0, 12.2], "range": [8.2, 6.8, 5.7], "range_without_RPBE": [3.5, 2.9, 2.4]}}, "backward": {"rev-vdW-DF2_zero_point_change_to_the_top_eV": 0.05, "rev-vdW-DF2_prefactor_over_the_top_at_300_°C_per_s": "2.4e+13", "log10_rate_constant_per_s": {"rev-vdW-DF2": [-0.7, 1.8, 3.5], "r²SCAN+rVV10": [-2.1, 0.6, 2.5], "optB88-vdW": [0.9, 3.1, 4.7], "RPBE": [4.6, 6.1, 7.2], "range": [6.7, 5.5, 4.7], "range_without_RPBE": [3.0, 2.5, 2.2]}}}, "in_rev-vdW-DF2": {"apart": {"Mo(cyclo[C(CHCH3)CHCHCHCHCH])(PhEt)*": "Mo to 4 Mo; C to 1 Mo (×8); C to 2 Mo (×4); C to 3 Mo (×2); H to 1 Mo", "Mo(PhEt)*": "Mo to 4 Mo; C to 1 Mo (×3); C to 3 Mo; C to 2 Mo (×2)", "cyclo[C(CHCH3)CHCHCHCHCH]*": "H to 1 Mo; C to 2 Mo (×3); C to 1 Mo (×4)"}, "along_the_path": {"before": {"eV_against_the_top_on_the_structures_mesh": -0.05, "parting_Mo1–C27_Å": 2.6, "bonded": "Mo to 4 Mo; C to 1 Mo (×7); C to 2 Mo"}, "top": {"eV_against_the_top_on_the_structures_mesh": 0.0, "parting_Mo1–C27_Å": 2.95, "bonded": "Mo to 4 Mo; C to 1 Mo (×5); C to 2 Mo (×3)"}, "after": {"eV_against_the_top_on_the_structures_mesh": -0.51, "parting_Mo1–C27_Å": 3.89, "bonded": "Mo to 4 Mo; C to 2 Mo (×2); C to 1 Mo (×4); C to 3 Mo; H to 1 Mo"}}, "at_the_top": {"bonds_to_the_slab_Å": {"Mo1–Mo(s)": [2.66, 2.67, 2.71, 3.27], "C12–Mo(s)": [2.65], "C24–Mo(s)": [2.42, 2.46], "C26–Mo(s)": [2.17], "C27–Mo(s)": [2.43, 2.66], "C29–Mo(s)": [2.29], "C31–Mo(s)": [2.56, 2.66], "C33–Mo(s)": [2.22], "C35–Mo(s)": [2.48]}, "own_bonds_Å": {"C2–C6": 1.53, "Mo1–C9": 2.34, "C6–C9": 1.51, "Mo1–C10": 2.3, "C9–C10": 1.42, "Mo1–C12": 2.27, "C10–C12": 1.44, "Mo1–C14": 2.29, "C12–C14": 1.44, "Mo1–C16": 2.33, "C14–C16": 1.42, "Mo1–C18": 2.34, "C9–C18": 1.43, "C16–C18": 1.42, "C20–C24": 1.52, "C24–C26": 1.47, "C26–C27": 1.49, "Mo1–H28": 2.14, "C27–C29": 1.48, "C29–C31": 1.43, "C31–C33": 1.45, "C26–C35": 1.44, "C33–C35": 1.46}, "bader_charge_e": -1.26, "bader_charges_e": {"Mo1": 0.55, "C2": 0.03, "C6": 0.06, "C9": -0.09, "C10": -0.13, "C12": -0.22, "C14": -0.12, "C16": -0.11, "C18": -0.14, "C20": -0.02, "C24": -0.29, "C26": -0.15, "C27": -0.25, "C29": -0.18, "C31": -0.16, "C33": -0.19, "C35": -0.18}, "work_function_eV": {"clean": 4.84, "with_it": 3.76}, "d_band_centre_of_the_bonded_atoms_when_clean_eV": -0.2, "largest_move_of_a_slab_atom_Å": 0.16, "wavenumbers_cm-1": "72i 42 55 71 75 86 100 119 123 141 160 196 214 228 231 233 236 262 289 303 314 354 366 379 399 404 442 462 490 536 538 539 594 597 623 675 682 724 739 773 779 796 815 820 826 856 871 875 887 922 929 947 956 959 973 1001 1013 1025 1028 1042 1053 1058 1065 1097 1117 1118 1175 1191 1225 1231 1267 1299 1301 1314 1334 1348 1351 1359 1361 1376 1379 1396 1408 1432 1442 1446 1454 1470 1480 2504 2559 2701 2745 2913 2915 2944 2957 2983 3012 3016 3016 3043 3049 3064 3067 3077 3081 3103", "structure_Å": "Mo1 0.00 0.00 2.08; C2 2.51 2.20 5.55; H3 3.44 1.67 5.30; H4 2.77 3.23 5.83; H5 2.07 1.70 6.43; C6 1.54 2.18 4.36; H7 0.62 2.74 4.62; H8 2.00 2.70 3.50; C9 1.18 0.78 3.95; C10 2.06 0.04 3.11; H11 3.00 0.48 2.78; C12 1.74 -1.31 2.73; H13 2.53 -1.94 2.24; C14 0.54 -1.93 3.20; H15 0.32 -2.96 2.93; C16 -0.33 -1.19 4.05; H17 -1.26 -1.64 4.39; C18 0.00 0.14 4.42; H19 -0.70 0.71 5.04; C20 -0.67 5.30 2.71; H21 -1.22 5.39 3.66; H22 -1.02 6.21 2.15; H23 0.40 5.44 2.92; C24 -0.92 3.96 2.04; H25 -0.09 3.23 2.23; C26 -2.22 3.30 2.24; C27 -2.32 1.83 2.09; H28 -1.53 1.34 2.75; C29 -3.64 1.21 2.29; H30 -3.68 0.22 2.75; C31 -4.81 2.03 2.33; H32 -5.74 1.57 2.68; C33 -4.74 3.47 2.35; H34 -5.54 4.02 2.86; C35 -3.43 4.08 2.24; H36 -3.35 5.15 2.51; Mo(s) -0.61 -1.65 0.03; Mo(s) -1.43 0.91 0.03; Mo(s) 2.10 -1.56 0.12; Mo(s) 1.31 1.04 0.01; Mo(s) -2.30 3.58 0.09; Mo(s) 0.40 3.51 0.02; Mo(s) -4.19 0.97 0.08; Mo(s) -5.13 3.52 0.16"}}, "notes": ["Whatever has over nine atoms other than H is in a wider cell than the rest. Each energy is taken against its own cell's clean slab."], "doubts": ["Some of these results are doubtful; see the notes after them."], "notes_on_the_results": {"doubts": ["Mo(cyclo[C(CHCH3)CHCHCHCHCH])(PhEt)* has a ring that lies on the slab, and holds its Mo by only one carbon, so it's well on the way to splitting.", "Mo(PhEt)* has a ring that lies on the slab, and holds its Mo by only one carbon, so it's well on the way to splitting."]}, "run_times": ["a search for a fragment's poses with the learned potential PET-MAD (136 atoms): 613 s on 16 vCPUs (AMD EPYC).", "a search for a step's saddles with the learned potential PET-MAD, 2 runs (136 atoms): 1,475 to 2,140 s each on 16 vCPUs (AMD EPYC).", "rev-vdW-DF2 search for a saddle and its ends in our DFT code, with the learned potential PET-MAD choosing the steps, 3 runs (136 atoms): 1,542 to 4,620 s each on 16 vCPUs (AMD EPYC, Intel Xeon).", "rev-vdW-DF2 relaxation of a slab in our DFT code (100 atoms): 112 s on 16 vCPUs (AMD EPYC).", "rev-vdW-DF2 single point on a slab in our DFT code, with a search for lower electronic states, 2 runs (100 atoms): 46 to 698 s each on 16 vCPUs (AMD EPYC).", "r²SCAN+rVV10 single point on a slab in our DFT code, with a search for lower electronic states, 2 runs (100 to 136 atoms): 301 to 342 s each on 16 vCPUs (AMD EPYC).", "optB88-vdW single point on a slab in our DFT code, with a search for lower electronic states, 2 runs (100 to 136 atoms): 82 to 115 s each on 16 vCPUs (AMD EPYC).", "RPBE single point on a slab in our DFT code, with a search for lower electronic states, 2 runs (100 to 136 atoms): 78 to 83 s each on 16 vCPUs (AMD EPYC).", "searches for saddles and their ends with a learned potential, and not DFT (136 atoms): 27 s on one shared H100.", "a run of our DFT code that needed more memory (136 atoms): 253 s on 16 vCPUs (AMD EPYC).", "rev-vdW-DF2 single point on a slab in our DFT code, with a search for lower electronic states (136 atoms): 270 s on 32 vCPUs (AMD EPYC).", "rev-vdW-DF2 force constants of an adsorbate by finite differences in our DFT code, 6 runs (136 atoms): 1,305 to 1,777 s each on 16 vCPUs (AMD EPYC)."]}